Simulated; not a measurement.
{"material": "amorphous SiO₂/largely crystalline HfO₂ with an oxide layer of 75% Ba and 25% V", "family": "dipole layers between amorphous silica and largely crystalline hafnia", "design": {"dopant": "V", "codopant": "Ba", "share": 75}, "added_cations_1e14_per_cm2": {"Ba": 5.44, "V": 1.81}, "method": "Learned potentials made this structure. NEP89 quenched the two films, and PET-MAD relaxed them, and then, with every mass set to 25 u, melted the middle of the stack at 5000 K, held it at 3200 K for 4.5 ps, cooled it to 1400 K in 9 ps and then to 100 K, and relaxed it. r²SCAN at 500 eV (PAW, Γ point, dipole correction) then relaxed it for up to 12 steps, towards 0.12 eV/Å. Atoms tagged 0 stayed where the potentials put them, and those tagged 2 moved as one body. The undoped stacks' and crystalline oxides' values were calculated beforehand in the DFT code, with the same PAW files. A threshold shift is the vacuum step of a blank, which is the same stack with a layer of HfO₂, less this stack's.", "check_against_measurements": "This method missed its check: for six elements, differences between mean shifts were 0.32 V off, where 0.25 was allowed and predicting no change gives 0.44. That supports a large change's direction, and not its size. The other quantities are unchecked. No measured shift was compared for Ba. No measured shift was compared for V.", "limits": "There is no silicon channel, gate metal or fixed charge, and the layer was put at the interface by hand. The potentials have no explicit long-range electrostatics. PET-MAD's energies favour large dipoles more than r²SCAN's do, so it probably exaggerates differences between layers. The slab's free faces can set its gap. The melt's height is fixed by an assumed volume for each oxide, which the added thickness mostly repeats.", "note": "This is one small glass. Its step scatters from glass to glass by 0.6 to 1.2 V, depending on the layer, so only the mean of many is a prediction. A state's shares are as the DFT code divides it among the atoms, and another division would give other shares.", "zero_of_the_shifts": "The blank only adds HfO₂ to HfO₂, which should shift nothing, yet its vacuum step lies 0.26 ± 0.05 V from that of the stack with no layer, for an unknown cause. So the zero of these shifts is unsure by about that much, and those from the blank were mostly more negative than the measured ones.", "threshold_shift_of_all_cells_V": {"mean": -1.229, "standard_error": 0.091, "cells": 128, "mean_from_the_stack_with_no_layer": -0.965}, "r2SCAN": {"vacuum_step_hafnia_less_silica_eV": 0.718, "slab_gap_eV": 1.735, "highest_filled_state_shares": {"O": 0.95, "Si": 0.0, "Hf": 0.05, "Ba": 0.0, "V": 0.0}, "lowest_empty_state_shares": {"O": 0.28, "Si": 0.0, "Hf": 0.01, "Ba": 0.01, "V": 0.7}, "threshold_shift_V": -2.341, "largest_force_left_eV_per_angstrom": 0.101, "dopants": {"Ba": {"effective_coordination_number": 5.58, "oxygen_bond_angstrom": 2.718, "share_of_its_oxygens_on_Si": 0.52, "share_of_its_oxygens_on_Hf": 0.44}, "V": {"effective_coordination_number": 3.78, "oxygen_bond_angstrom": 1.704, "share_of_its_oxygens_on_Si": 0.14, "share_of_its_oxygens_on_Hf": 0.29}}, "Si_O_Si_bridges": 43, "oxygens_on_one_Si": 10, "O_O_bonds": 0}, "structure_from_the_learned_potentials": {"cell_angstrom": [10.5, 10.5, 30.0], "elements": "O Si O Si O O O Si Si Si Si O O O O O O O Si O O O O O O O O Si Si O O O Si Si Si Si O O O O O Si O Si Si O O Si O O O Si Si Si O O Si O O O O O O O O O O Si Si O O Si O O O O Hf O Hf O Hf O O O O O O O Hf O O O O Hf O Hf Hf Hf Hf Hf O O O O O O O O Hf Hf O O O O O O O O Hf Hf O O Hf O Hf O O Hf O Hf O Hf O O Hf O Hf O Hf Hf O Hf O O Ba V Ba V Ba O O O O O Ba Ba O O O O O O Ba", "tags": "1110001101110111100011001101110100101100111100011110000000010000010000011221121111111212211212212211222212111121112221121222222221121121221211221111111111111111111", "positions_angstrom": [[8.141, 5.106, 12.191], [0.668, 2.135, 16.17], [6.182, 2.63, 9.538], [8.991, 2.382, 6.502], [5.299, 9.043, 7.401], [9.316, 6.219, 5.416], [0.163, 8.289, 15.776], [7.724, 0.786, 11.807], [4.609, 7.704, 7.984], [2.001, 4.952, 11.55], [5.402, 2.363, 10.933], [1.918, 0.521, 10.749], [9.418, 9.768, 7.763], [8.346, 1.43, 10.386], [7.088, 5.29, 9.834], [2.962, 6.363, 11.411], [4.389, 5.137, 9.64], [3.86, 3.095, 8.289], [1.38, 1.75, 6.861], [6.755, 5.609, 5.408], [0.219, 0.569, 15.666], [4.522, 7.698, 9.647], [10.026, 8.776, 5.415], [5.055, 3.831, 6.149], [5.854, 3.705, 11.786], [6.091, 1.082, 11.686], [8.08, 2.36, 7.856], [4.415, 6.399, 10.631], [9.484, 5.916, 11.611], [9.15, 7.408, 12.107], [10.437, 7.407, 7.613], [8.397, 1.358, 13.119], [5.292, 5.45, 6.082], [2.692, 6.386, 6.433], [2.83, 1.157, 9.623], [8.342, 5.941, 9.041], [5.648, 6.263, 11.704], [9.608, 5.671, 10.011], [0.071, 2.704, 6.774], [8.96, 0.892, 5.797], [1.978, 4.373, 9.995], [1.054, 9.621, 15.762], [0.481, 5.505, 12.098], [9.491, 8.949, 11.606], [9.948, 10.167, 6.265], [8.339, 5.241, 7.601], [8.464, 3.611, 5.583], [7.382, 1.651, 9.09], [8.031, 9.676, 11.6], [0.071, 9.633, 12.525], [3.838, 2.12, 10.614], [4.161, 2.634, 6.767], [5.199, 0.071, 7.916], [8.218, 5.172, 5.982], [0.951, 0.298, 6.262], [2.693, 2.35, 6.095], [10.4, 7.28, 5.983], [2.547, 5.174, 7.526], [3.906, 0.121, 8.894], [10.181, 8.728, 10.091], [8.208, 7.57, 8.882], [5.4, 6.366, 7.449], [3.919, 6.022, 5.398], [6.625, 0.3, 8.623], [1.715, 1.569, 8.424], [2.427, 3.993, 12.689], [4.995, 1.237, 6.79], [9.597, 8.398, 8.613], [3.162, 4.442, 8.854], [3.12, 7.67, 7.327], [1.366, 6.71, 5.581], [6.707, 5.013, 11.374], [5.554, 2.699, 20.905], [1.814, 9.669, 24.597], [1.816, 6.171, 24.602], [2.051, 4.336, 19.185], [3.863, 4.395, 20.484], [1.813, 2.669, 24.598], [9.075, 7.447, 17.082], [0.105, 6.433, 20.838], [4.338, 1.013, 20.407], [7.904, 8.688, 16.161], [10.191, 5.573, 17.94], [5.523, 6.243, 20.879], [1.973, 9.739, 17.07], [4.22, 4.422, 22.588], [10.372, 8.164, 18.629], [9.469, 4.427, 22.587], [2.965, 7.92, 24.173], [4.972, 9.611, 20.817], [0.252, 9.62, 20.887], [9.473, 7.919, 22.588], [1.692, 2.244, 17.411], [2.962, 0.92, 24.17], [6.74, 0.922, 22.784], [8.602, 4.447, 17.121], [0.379, 9.669, 23.068], [5.63, 6.171, 23.072], [4.103, 7.769, 20.495], [9.298, 8.112, 20.508], [9.466, 0.926, 22.585], [1.494, 4.422, 22.783], [9.506, 9.673, 24.536], [9.504, 2.674, 24.538], [2.407, 8.121, 19.495], [9.507, 6.171, 24.544], [7.824, 4.449, 19.096], [2.549, 0.536, 19.649], [1.265, 9.687, 18.934], [1.241, 6.225, 19.252], [6.744, 4.423, 22.782], [9.105, 5.83, 15.594], [2.893, 6.112, 20.728], [2.205, 9.692, 14.526], [4.216, 0.921, 22.588], [7.067, 6.171, 24.601], [4.257, 9.672, 24.546], [4.843, 7.191, 18.525], [6.521, 2.799, 18.953], [8.211, 0.922, 24.17], [3.002, 2.619, 20.774], [4.257, 6.169, 24.541], [8.216, 7.92, 24.172], [1.499, 7.921, 22.782], [2.962, 4.419, 24.172], [7.063, 2.673, 24.599], [6.747, 7.92, 22.784], [5.626, 2.672, 23.072], [7.065, 9.67, 24.598], [9.284, 0.808, 20.49], [6.991, 3.083, 16.95], [5.627, 9.67, 23.073], [7.916, 1.556, 19.345], [8.167, 9.678, 20.753], [0.377, 2.672, 23.069], [0.025, 0.81, 18.862], [8.214, 4.422, 24.171], [1.491, 0.92, 22.781], [1.452, 2.36, 19.475], [0.379, 6.172, 23.072], [4.985, 1.526, 18.57], [6.588, 6.016, 19.041], [4.222, 7.927, 22.591], [4.253, 2.671, 24.54], [1.033, 5.461, 15.041], [3.991, 9.65, 14.92], [2.406, 8.958, 11.867], [3.987, 6.913, 17.002], [0.579, 1.769, 12.678], [7.233, 6.079, 17.111], [4.725, 0.583, 15.301], [0.097, 2.474, 20.903], [4.372, 8.374, 16.085], [1.424, 2.839, 14.945], [6.779, 7.001, 14.637], [7.888, 0.795, 15.771], [9.74, 2.877, 16.439], [4.554, 5.699, 16.027], [5.07, 4.445, 18.851], [2.367, 6.556, 17.237], [4.636, 9.08, 13.518], [8.005, 7.397, 19.143], [4.069, 2.923, 16.485]]}, "structure_after_r2SCAN": {"cell_angstrom": [10.5, 10.5, 30.0], "elements": "O Si O Si O O O Si Si Si Si O O O O O O O Si O O O O O O O O Si Si O O O Si Si Si Si O O O O O Si O Si Si O O Si O O O Si Si Si O O Si O O O O O O O O O O Si Si O O Si O O O O Hf O Hf O Hf O O O O O O O Hf O O O O Hf O Hf Hf Hf Hf Hf O O O O O O O O Hf Hf O O O O O O O O Hf Hf O O Hf O Hf O O Hf O Hf O Hf O O Hf O Hf O Hf Hf O Hf O O Ba V Ba V Ba O O O O O Ba Ba O O O O O O Ba", "tags": "1110001101110111100011001101110100101100111100011110000000010000010000011221121111111212211212212211222212111121112221121222222221121121221211221111111111111111111", "positions_angstrom": [[8.172, 5.04, 12.142], [1.061, 1.68, 15.99], [6.179, 2.621, 9.527], [8.991, 2.382, 6.502], [5.299, 9.043, 7.401], [9.316, 6.219, 5.416], [0.475, 7.851, 15.625], [7.73, 0.735, 11.794], [4.609, 7.704, 7.984], [2.013, 4.932, 11.53], [5.411, 2.334, 10.928], [1.908, 0.532, 10.731], [9.418, 9.768, 7.763], [8.347, 1.418, 10.381], [7.094, 5.26, 9.806], [2.988, 6.32, 11.399], [4.397, 5.131, 9.621], [3.86, 3.095, 8.289], [1.38, 1.75, 6.861], [6.755, 5.609, 5.408], [0.538, 0.127, 15.559], [4.525, 7.681, 9.639], [10.026, 8.776, 5.415], [5.055, 3.831, 6.149], [5.871, 3.672, 11.778], [6.1, 1.046, 11.655], [8.08, 2.36, 7.856], [4.439, 6.378, 10.63], [9.512, 5.874, 11.593], [9.151, 7.364, 12.062], [10.437, 7.407, 7.613], [8.42, 1.271, 13.103], [5.292, 5.45, 6.082], [2.692, 6.386, 6.433], [2.834, 1.162, 9.623], [8.342, 5.941, 9.041], [5.683, 6.222, 11.672], [9.62, 5.655, 9.983], [0.071, 2.704, 6.774], [8.96, 0.892, 5.797], [1.974, 4.361, 9.974], [1.363, 9.18, 15.612], [0.505, 5.464, 12.054], [9.495, 8.91, 11.593], [9.948, 10.167, 6.265], [8.339, 5.241, 7.601], [8.464, 3.611, 5.583], [7.386, 1.646, 9.094], [8.04, 9.634, 11.535], [0.078, 9.586, 12.505], [3.846, 2.121, 10.601], [4.161, 2.634, 6.767], [5.199, 0.071, 7.916], [8.218, 5.172, 5.982], [0.951, 0.298, 6.262], [2.693, 2.35, 6.095], [10.4, 7.28, 5.983], [2.547, 5.174, 7.526], [3.906, 0.121, 8.894], [10.206, 8.702, 10.076], [8.208, 7.57, 8.882], [5.4, 6.366, 7.449], [3.919, 6.022, 5.398], [6.625, 0.3, 8.623], [1.715, 1.569, 8.424], [2.453, 3.954, 12.646], [4.995, 1.237, 6.79], [9.597, 8.398, 8.613], [3.162, 4.442, 8.854], [3.12, 7.67, 7.327], [1.366, 6.71, 5.581], [6.724, 4.971, 11.345], [5.981, 2.241, 20.694], [2.222, 9.222, 24.391], [2.223, 5.725, 24.395], [2.452, 3.898, 18.992], [4.253, 3.961, 20.294], [2.22, 2.222, 24.392], [9.45, 6.994, 16.944], [0.509, 5.984, 20.635], [4.73, 0.561, 20.21], [8.248, 8.248, 16.08], [10.589, 5.13, 17.706], [5.918, 5.8, 20.674], [2.356, 9.28, 16.867], [4.627, 3.975, 22.382], [10.785, 7.7, 18.455], [9.876, 3.98, 22.38], [3.372, 7.473, 23.967], [5.376, 9.171, 20.607], [0.644, 9.189, 20.676], [9.88, 7.472, 22.382], [2.072, 1.819, 17.232], [3.369, 0.473, 23.964], [7.147, 0.475, 22.578], [8.958, 4.01, 16.91], [0.786, 9.223, 22.862], [6.037, 5.724, 22.866], [4.513, 7.34, 20.304], [9.696, 7.671, 20.323], [9.873, 0.479, 22.379], [1.902, 3.975, 22.577], [9.913, 9.227, 24.33], [9.911, 2.227, 24.331], [2.825, 7.704, 19.315], [9.914, 5.724, 24.337], [8.223, 3.994, 18.897], [2.954, 0.098, 19.436], [1.664, 9.246, 18.755], [1.651, 5.801, 19.073], [7.151, 3.976, 22.576], [9.432, 5.404, 15.391], [3.294, 5.681, 20.515], [2.441, 9.226, 14.332], [4.623, 0.474, 22.381], [7.474, 5.724, 24.394], [4.664, 9.225, 24.339], [5.258, 6.792, 18.308], [6.921, 2.345, 18.788], [8.618, 0.475, 23.963], [3.414, 2.176, 20.58], [4.664, 5.722, 24.335], [8.623, 7.474, 23.966], [1.906, 7.474, 22.576], [3.369, 3.972, 23.966], [7.47, 2.226, 24.393], [7.154, 7.473, 22.577], [6.033, 2.226, 22.865], [7.472, 9.223, 24.392], [9.674, 0.368, 20.27], [7.349, 2.658, 16.757], [6.034, 9.223, 22.866], [8.338, 1.076, 19.027], [8.562, 9.24, 20.504], [0.784, 2.225, 22.862], [0.419, 0.36, 18.647], [8.621, 3.975, 23.965], [1.898, 0.474, 22.575], [1.856, 1.927, 19.295], [0.786, 5.725, 22.866], [5.398, 1.071, 18.37], [6.972, 5.553, 18.859], [4.629, 7.48, 22.384], [4.66, 2.224, 24.334], [1.394, 5.013, 15.041], [4.236, 9.218, 14.692], [2.413, 8.905, 11.753], [4.373, 6.499, 16.815], [0.551, 1.715, 12.632], [7.593, 5.625, 16.936], [4.951, 0.142, 15.114], [0.485, 2.027, 20.689], [4.74, 7.889, 15.772], [1.846, 2.318, 14.747], [7.065, 6.636, 14.596], [8.26, 0.347, 15.853], [10.151, 2.481, 16.195], [4.931, 5.25, 15.883], [5.466, 4.0, 18.658], [2.752, 6.167, 17.073], [4.795, 8.768, 13.216], [8.415, 6.914, 18.964], [4.479, 2.492, 16.315]]}, "run_times": ["melt and quench of 2 cells with the learned potential PET-MAD, 64 runs (163 atoms): 2,195 to 5,053 s each on 4 vCPUs (AMD EPYC, Intel Xeon).", "r²SCAN relaxation, 128 runs (163 atoms): 127 to 901 s each on 16 vCPUs (AMD EPYC, Intel Xeon).", "HSE06 single point, 4 runs (163 atoms): 440 to 866 s each on 16 vCPUs (AMD EPYC, Intel Xeon)."]}